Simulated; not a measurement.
{"formula": "Rb2KF6", "space_group": "Amm2", "property": "band gap", "method": {"name": "HSE06, without phonons or spin–orbit coupling", "program": "dft", "known_error": "We have no test on such magnets, and in our tests on 44 magnetic insulators of 3d metals HSE06 missed the measured gap by 0.7 eV on average."}, "notes": ["Whether the gap is direct is judged in the zone of the magnetic cell, which is twice as large as the crystal's primitive cell and folds its bands.", "The remaining notes are on the crystal's structure and ground state.", "r²SCAN can choose the wrong magnetic order, or give one to a crystal that really has none."], "values": {"band_gap_eV": 4.24, "gap_type": "indirect, but nearly direct", "least_direct_gap_eV": 4.25, "sizes_of_the_largest_moments_within_atomic_spheres_μB": {"F": 0.48}}, "structure": {"cell": {"a": 3.698, "b": 13.615, "c": 7.071}, "sites": [["Rb", "4d", 0, 0.1643, 0], ["K", "2a", 0, 0, 0.5003], ["F", "4e", 0.5, 0.072, 0.254], ["F", "4e", 0.5, 0.0881, 0.7289], ["F", "4e", 0.5, 0.2322, 0.7283]], "relaxed_in": "r²SCAN", "starting_structure": "a calculated one from the Alexandria database"}, "ground_state": {"method": "r²SCAN", "program": "dft", "energy_above_hull_meV_per_atom": 44, "band_gap_eV": 2.54, "magnetic_order": "antiferromagnetic"}, "notes_on_the_results": {"notes": ["The remaining notes are on the crystal's structure and ground state.", "The crystal's relaxation began in space group Cmmm with 9 atoms in the primitive cell, and didn't keep that symmetry."]}, "run_times": {"this_property": ["HSE06 single point with band energies (18 atoms, 30 k-points, bands at 7 k-points, spin-polarised): 68 s on 16 vCPUs (Intel Xeon)."]}}